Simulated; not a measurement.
{"formula": "NaSb", "space_group": "P2_1/c", "property": "relaxed structure and ground state", "method": {"name": "BLYP", "program": "dft", "in_general": "The crystal is relaxed with density functional theory in a plane-wave PAW code, using BLYP, a GGA functional, with spin. DFT starts from a learned potential's guess (PET-MAD or PET-OMat) where that lies near the starting structure, and from the starting structure too where the guess goes far. A few collinear magnetic orders are tried wherever a moment survives, and the relaxation keeps the starting symmetry unless such an order lowers it. All this is at 0 K, for perfectly ordered crystals, without zero-point energy, spin–orbit coupling, a Hubbard U or long-range dispersion forces."}, "structure": {"cell": {"a": 6.967, "b": 6.475, "c": 12.971, "beta": 117.58}, "sites": [["Na", "4e", 0.2297, 0.0962, 0.3281], ["Na", "4e", 0.2326, 0.6675, 0.5446], ["Sb", "4e", 0.2948, 0.1655, 0.6056], ["Sb", "4e", 0.306, 0.5877, 0.2964]], "relaxed_in": "BLYP", "starting_structure": "a measured one from the Crystallography Open Database", "before_relaxation": {"space_group": "P2_1/c", "cell": {"a": 6.8, "b": 6.34, "c": 12.48, "beta": 117.6}, "sites": [["Na", "4e", 0.2108, 0.1108, 0.3251], ["Na", "4e", 0.2179, 0.6725, 0.5409], ["Sb", "4e", 0.2932, 0.1599, 0.6051], ["Sb", "4e", 0.3076, 0.6006, 0.2954]]}}, "values": {"volume_Å3_per_atom": 32.42, "density_g_per_cm3": 3.71, "formation_energy_eV_per_atom": -0.393, "band_gap_eV": 0.41, "least_direct_gap_eV": 0.55, "magnetic_order": "none"}, "measured": ["Measured at an unlisted temperature: a = 6.800 Å, b = 6.340 Å, c = 12.480 Å and β = 117.60° (Wyckoff, Crystal Structures, volume 1, 1963; COD 9008950). The relaxed volume is 8.8% larger. In the measured cell, the relaxed fractional coordinates put every atom within 0.15 Å of its measured place."], "notes_on_the_results": {"notes": ["Relaxed NaSb: space group P2_1/c, 16 atoms in the primitive cell, 32.42 Å³ per atom, 3.71 g/cm³", "Neighbours: Na1 has 6 Sb at 3.28 to 3.48 Å and 3 Na (1 at 3.66, 1 at 3.94 and 1 at 4.06 Å). Na2 has 6 Sb at 3.30 to 3.52 Å and 4 Na at 3.62 to 4.06 Å [1 more Sb at 4.20 Å]. Sb1 has 2 Sb at 2.94 Å (107° apart) and 6 Na at 3.30 to 3.48 Å. Sb2 has 2 Sb at 2.94 Å (109° apart) and 6 Na at 3.28 to 3.52 Å.", "DFT ends in this structure both from the starting structure and from a learned potential's guess.", "Formation energy: −0.393 eV per atom, from bcc Na (space group Im-3m) and rhombohedral Sb (space group R-3m).", "Magnetism: no moments survive from a start with parallel spins.", "Band gap (BLYP): 0.41 eV, indirect, from a point near k = (0.48, 0.4, 0.02) to a point near k = (0.29, 0.02, −0.05). The least direct gap is 0.55 eV, at a point near k = (0.26, 0.01, 0.03). Here k is in the reciprocal axes of the conventional cell."]}, "run_times": {"this_calculation": ["BLYP single point, 3 runs (16 atoms): from 24 s (90 k-points) to 39 s (24 k-points, spin-polarised) on 4 vCPUs (AMD EPYC), summing to 96 s.", "BLYP relaxation (16 atoms, 48 k-points, 10 steps): 33 s on 16 vCPUs (Intel Xeon).", "BLYP relaxation (16 atoms, 18 k-points, 5 steps): 33 s on 4 vCPUs (AMD EPYC).", "BLYP single point with band energies, 3 runs (16 atoms, 48 k-points): from 6 s (bands at 40 k-points) to 19 s (bands at 93 k-points) on 16 vCPUs, summing to 36 s.", "Together these used 27 vCPU-minutes."]}}